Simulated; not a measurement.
{"formula": "CaMnSbO6", "space_group": "P-31c", "property": "magnetic ground state among collinear orders", "method": {"name": "r²SCAN+U (U = 1.7 eV on Mn)", "program": "dft", "known_error": "On oxides and halides with a U in our tests, it told rightly whether a magnet has a net moment or is an antiferromagnet in 158 of 184, missed measured ordered moments by 0.3 μB on average, and gave an order to 10 of 11 that really have none. Its competing phases and elements may have used any of our builds. Put on one zero, their energies agreed within 0.13 meV per atom in nine of ten, but about one magnetic run in fifty ended in another state."}, "notes": ["The moments are spins alone, and a site's is that within a sphere whose radius is about 0.4 of its atom's shortest bond.", "The values with spin–orbit coupling rest on a further run, with no atom moved and the spins started along c. All the others leave it out.", "The polarisation is averaged over about 0.1 eV."], "caution": "Some of these results are doubtful; see the notes after them.", "values": {"magnetic_order": "ferromagnetic", "kind_of_order_is_decided_in_this_method": true, "net_moment_μB_per_formula_unit": 2.0, "magnetisation_T": 0.21, "site_moments_μB": {"Mn": 2.53, "O": -0.14}, "spin_polarisation_at_fermi_level_percent": 100, "whole_band_gap_of_the_insulating_spin_eV": 3.61, "with_spin_orbit": {"sizes_of_spin_moments_μB": {"Mn": 2.52}, "net_spin_moment_μB_per_formula_unit": 2.0}, "without_it_on_the_same_k_points": {"sizes_of_spin_moments_μB": {"Mn": 2.53}, "net_spin_moment_μB_per_formula_unit": 2.0}, "list_of_orders": [{"order": "parallel spins", "energy_meV_per_magnetic_atom": 0}, {"order": "spins opposed in none of the Mn–Mn pairs at 5.11 Å and half at 5.78 Å", "energy_meV_per_magnetic_atom": 35}, {"order": "spins opposed in none of the Mn–Mn pairs at 5.11 Å and all at 5.78 Å", "energy_meV_per_magnetic_atom": 72}, {"order": "spins opposed in 2/3 of the Mn–Mn pairs at 5.11 Å and half at 5.78 Å", "energy_meV_per_magnetic_atom": 87}]}, "structure": {"cell": {"a": 5.114, "c": 9.931}, "sites": [["Ca", "2b", 0, 0, 0], ["Mn", "2c", "1/3", "2/3", 0.25], ["Sb", "2d", "2/3", "1/3", 0.25], ["O", "12i", 0.0134, 0.3758, 0.1432]], "relaxed_in": "r²SCAN+U (U = 1.7 eV on Mn)", "starting_structure": "a calculated one from the Alexandria database"}, "ground_state": {"method": "r²SCAN+U", "program": "dft", "energy_above_hull_meV_per_atom": 130}, "notes_on_the_results": {"notes": ["By their coarse meshes of k-points, the list's energies can be several meV off.", "This is the lowest state found from 14 collinear starts. The list's distances and energies, per Mn, are from rougher runs with fewer k-points, on the structure relaxed from parallel spins. With the two compared states relaxed and with the full k-points, the best other state lies 29 meV per Mn higher. The list leaves out further states, from +90 up.", "The electrons with a U may settle in several states, and this is the lowest that a search found in this cell.", "It is a half-metal, with its gap in the minority spin.", "The crystal comes out as a metal with its U, which suits insulators: a U favours moments, and an order of charges or orbitals that would open a gap can be missed."]}}